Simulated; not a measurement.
{"formula": "Na2Sc2HfSe6", "space_group": "C2/m", "property": "orbital make-up of the electronic states", "method": {"name": "r²SCAN+rVV10, with Löwdin's projections of the states", "program": "our DFT code", "known_error": "In our tests on 61 crystals, our DFT code and VASP agreed within 0.05 eV on a centre and 1 point on a share nine times in ten, but another choice of orbitals often changes a share by 10 to 60% of itself, and typically moves a centre by 0.1 eV, or by 0.3 for an early metal's d and 0.7 for a metal's p."}, "notes": ["Our DFT code projects the states on free atoms' orbitals, made orthogonal by Löwdin's method, and our own script averages over energy, so counts and shares are approximate.", "A shell's centre is the mean energy of the middle 80% of its filled states, over all its element's atoms, and its marks are the means around their 10% and 90% points. Its count includes its share of the bonds, so a formally empty shell has one too.", "Energies are from the valence-band top, and states are counted down to −17 eV. A shell may have gaps between its marks, so its centre is a mean and needn't be a level. Weight in a distant band can pull a mark far out, and the centre too.", "The shares of the highest filled and the lowest empty state are means over any states that are degenerate with them. Those within 0.3 eV can differ, since a flatter band nearby can outweigh that state.", "The rest of the states lies in shells that aren't named, such as most elements' outer s, or in no orbital, as between the atoms. Most metals' empty p shells aren't projected on, so their neighbours' counts and shares take in part of that weight.", "The d shell of Sc is wide enough to take in part of the neighbours' states, so its weight in the filled states can be too high.", "These states are calculated without spin–orbit coupling, which would split Hf 5d and Se 4p.", "The remaining notes are on the crystal's structure and ground state.", "The gap in r²SCAN+rVV10 is typically 20 to 30% too narrow, by our tests.", "With spin–orbit coupling a gap in r²SCAN+rVV10 is usually too narrow, so it needn't be nearer the real one than the gap without."], "structure": {"cell": {"a": 6.681, "b": 11.554, "c": 7.266, "beta": 108}, "sites": [["Na", "4g", 0, 0.1678, 0], ["Sc", "4h", 0, 0.3329, 0.5], ["Hf", "2c", 0, 0, 0.5], ["Se", "4i", 0.2563, 0, 0.2801], ["Se", "8j", 0.2395, 0.164, 0.7208]], "relaxed_in": "r²SCAN+rVV10", "starting_structure": "a calculated one from the Alexandria database"}, "values": {"filled_shells": {"Sc 3d": {"electrons_per_atom": 1.6, "centre_eV": null, "lower_mark_eV": null, "upper_mark_eV": -1.3}, "Hf 5d": {"electrons_per_atom": 2.6, "centre_eV": null, "lower_mark_eV": null, "upper_mark_eV": -1.8}, "Se 4p": {"electrons_per_atom": 4.8, "centre_eV": -2.27, "lower_mark_eV": -3.8, "upper_mark_eV": -0.9}}, "shares_within_0.3_eV_of_the_valence_band_top_percent": {"Se 4p": 94, "Sc 3d": 3, "Hf 5d": 1, "the rest": 2}, "shares_within_0.3_eV_of_the_conduction_band_bottom_percent": {"Sc 3d": 53, "Hf 5d": 28, "Se 4p": 11, "the rest": 8}, "shares_of_the_highest_filled_state_percent": {"Se 4p": 99, "the rest": 1}, "shares_of_the_lowest_empty_state_percent": {"Sc 3d": 52, "Hf 5d": 30, "Se 4p": 9, "the rest": 9}}, "ground_state": {"method": "r²SCAN+rVV10", "program": "our DFT code", "energy_above_hull_meV_per_atom": 5, "magnetic_order": "none"}, "notes_on_the_results": {"notes": ["Part of Sc 3d lies far down, among the s bands, which pull its lower mark down to −8.3 eV, and can pull its centre too, which comes out at −2.46 eV, so neither is given as a value.", "Part of Hf 5d lies far down, among the s bands, which pull its lower mark down to −10.6 eV, and can pull its centre too, which comes out at −3.43 eV, so neither is given as a value."]}, "run_times": {"this_property": ["Our DFT code, r²SCAN+rVV10 single point with density of states (11 atoms, 100 k-points, 800-point k-mesh for the density of states): 32 s on 16 vCPUs (AMD EPYC)."]}}